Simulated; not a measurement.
{"formula": "UAs2", "space_group": "Pnma", "property": "electric field gradients and quadrupole couplings", "method": {"name": "r²SCAN", "program": "dft", "known_error": "In our tests on 74 crystals, none a known magnet or with a U, 83 quadrupole couplings lay typically 10% from the measured ones, but small ones can be far off, and in four salts with nearly degenerate d orbitals Fe's Mössbauer splittings were mostly 1.6 to 3 times too large."}, "notes": ["The gradients are for atoms at rest. Vzz is the tensor's principal value of largest size. A coupling is the size of eQVzz/h, for the isotope's tabulated quadrupole moment Q (Stone, IAEA, INDC(NDS)-0833, 2021). A site's number counts its element's sites in the structure's order.", "Spin–orbit coupling is left out, which can move the gradients at and beside U. In our tests it moved some heavy elements' by next to nothing, and Bi's in Bi₂Se₃ by over half.", "The gradients are those of the magnetic state, whose order, uneven filling of the orbitals or slight distortion can give a site a gradient or an asymmetry that the structure's symmetry forbids. Where it makes a site's atoms differ, the largest is given. An NQR line leaves out the hyperfine field of that order, which would split it.", "The remaining notes are on the crystal's structure and ground state.", "A real form can lie above another if it is made at high pressure or temperature. DFT can also misrank two forms, as r²SCAN puts rutile above anatase, and hcp Co above bcc.", "A partly filled 5f shell has several states in r²SCAN, and a calculation can end in one that is up to 0.1 eV per atom above the lowest, with another gap and another ranking of the magnetic orders. In our tests, r²SCAN's volumes for metals with moments on uranium ran from 4% too small to 7% too large.", "DFT can miss strong correlation in the 5f bands of uranium, so the real states at the Fermi level may be quite different.", "r²SCAN can give a metal moments that are too large, or that the real one lacks, and can choose the wrong order."], "caution": "The crystal's structure or ground state is in some doubt; see the notes after the results.", "values": {"sites": {"U": {"Vzz_1e21_V_per_m2": null}, "As1": {"Vzz_1e21_V_per_m2": 8.08, "asymmetry": 0.76, "Vzz_axis": "at 59° to its shortest bond (to U)", "isotope": "75As", "quadrupole_coupling_size_MHz": 60.7, "highest_NQR_line_MHz": 33.2}, "As2": {"Vzz_1e21_V_per_m2": -27.2, "asymmetry": 0.09, "Vzz_axis": "at 89° to its shortest bond (to As)", "isotope": "75As", "quadrupole_coupling_size_MHz": 204, "highest_NQR_line_MHz": 102}}}, "structure": {"cell": {"a": 7.136, "b": 3.899, "c": 9.559}, "sites": [["U", "4c", 0.1956, 0.25, 0.1443], ["As", "4c", 0.1085, 0.25, 0.8314], ["As", "4c", 0.1028, 0.25, 0.4522]], "relaxed_in": "r²SCAN", "starting_structure": "a calculated one from the Materials Project"}, "ground_state": {"method": "r²SCAN", "program": "dft", "energy_above_hull_meV_per_atom": 40, "magnetic_order": "ferromagnetic"}, "notes_on_the_results": {"notes": ["In 10²¹ V/m², Vzz comes out as +8.34 (asymmetry 0.56) at U. That isn't given as a value, since the f shell may be partly filled, and this calculation can't be relied on for which of its orbitals are filled.", "By Löwdin's projections, As1's p orbital along the axis of Vzz holds 1.13 electrons, and the two across it 1.22 each on average; As2's p orbital along the axis of Vzz holds 1.32 electrons, and the two across it 0.98 each on average. These counts move charge from anions to cations, so they compare only between sites with like neighbours, and to about 0.03 electron. In our tests such counts followed large changes of a gradient, but not always those of about 10%.", "The remaining notes are on the crystal's structure and ground state.", "The crystal lies 40 meV per atom above another structure of this formula, a measured one (COD 1541347) in space group P4/nmm.", "The ground state's moments on uranium are the spins alone, without the orbital moments that spin–orbit coupling brings. The real moments on uranium, and their order, may be quite different, and in many such metals they vanish."]}, "run_times": {"this_property": ["r²SCAN single point with electric field gradients, 2 runs (12 atoms, spin-polarised): 74 s (360 k-points) and 92 s (720 k-points) on 16 vCPUs (AMD EPYC).", "r²SCAN single point (12 atoms, 448 k-points, spin-polarised): 1.8 min on 16 vCPUs (AMD EPYC).", "Together these used 72 vCPU-minutes."]}}